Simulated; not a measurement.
{"formula": "Tl2Sc2SnS6", "space_group": "C2/m", "property": "orbital make-up of the electronic states", "method": {"name": "r²SCAN+rVV10, with Löwdin's projections of the states", "program": "our DFT code", "known_error": "In our tests on 61 crystals, our DFT code and VASP agreed within 0.05 eV on a centre and 1 point on a share nine times in ten, but another choice of orbitals often changes a share by 10 to 60% of itself, and typically moves a centre by 0.1 eV, or by 0.3 for an early metal's d and 0.7 for a metal's p."}, "notes": ["Our DFT code projects the states on free atoms' orbitals, made orthogonal by Löwdin's method, and our own script averages over energy, so counts and shares are approximate.", "A shell's centre is the mean energy of the middle 80% of its filled states, over all its element's atoms, and its marks are the means around their 10% and 90% points. Its count includes its share of the bonds, so a formally empty shell has one too.", "Energies are from the valence-band top, and states are counted down to −17 eV. A shell may have gaps between its marks, so its centre is a mean and needn't be a level. Weight in a distant band can pull a mark far out, and the centre too.", "The shares of the highest filled and the lowest empty state are means over any states that are degenerate with them. Those within 0.3 eV can differ, since a flatter band nearby can outweigh that state.", "The rest of the states lies in shells that aren't named, such as most elements' outer s, or in no orbital, as between the atoms. Most metals' empty p shells aren't projected on, so their neighbours' counts and shares take in part of that weight.", "The d shell of Sc is wide enough to take in part of the neighbours' states, so its weight in the filled states can be too high.", "These states are calculated without spin–orbit coupling, which would split Sn 5p and Tl 6p.", "The remaining notes are on the crystal's structure and ground state.", "Without spin–orbit coupling, a narrow gap in r²SCAN+rVV10 of a compound of Sb, Te, Hg or Tl can be too wide as well as too narrow."], "structure": {"cell": {"a": 6.459, "b": 11.214, "c": 7.849, "beta": 106.27}, "sites": [["Tl", "4g", 0, 0.1685, 0], ["Sc", "4h", 0, 0.3316, 0.5], ["Sn", "2c", 0, 0, 0.5], ["S", "4i", 0.2648, 0, 0.311], ["S", "8j", 0.2314, 0.1644, 0.6902]], "relaxed_in": "r²SCAN+rVV10", "starting_structure": "a calculated one from the Alexandria database"}, "values": {"filled_shells": {"Tl 6s": {"electrons_per_atom": 1.9, "centre_eV": -4.4, "lower_mark_eV": -6.2, "upper_mark_eV": -1.1}, "Tl 6p": {"electrons_per_atom": 0.9, "centre_eV": null, "lower_mark_eV": null, "upper_mark_eV": -1.8}, "Sc 3d": {"electrons_per_atom": 1.6, "centre_eV": null, "lower_mark_eV": null, "upper_mark_eV": -1.4}, "Sn 5s": {"electrons_per_atom": 1.1, "centre_eV": -8.39, "lower_mark_eV": -13.6, "upper_mark_eV": -6.0}, "Sn 5p": {"electrons_per_atom": 2.0, "centre_eV": null, "lower_mark_eV": null, "upper_mark_eV": -2.8}, "S 3p": {"electrons_per_atom": 4.7, "centre_eV": -2.47, "lower_mark_eV": -4.8, "upper_mark_eV": -1.1}}, "shares_within_0.3_eV_of_the_valence_band_top_percent": {"S 3p": 77, "Tl 6s": 18, "Sc 3d": 2, "Tl 6p": 1, "the rest": 2}, "shares_within_0.3_eV_of_the_conduction_band_bottom_percent": {"Sc 3d": 40, "Sn 5s": 25, "S 3p": 23, "Tl 6p": 6, "the rest": 6}, "shares_of_the_highest_filled_state_percent": {"S 3p": 77, "Tl 6s": 19, "Tl 6p": 1, "Sc 3d": 1, "the rest": 2}, "shares_of_the_lowest_empty_state_percent": {"Sc 3d": 41, "Sn 5s": 25, "S 3p": 20, "Tl 6p": 8, "the rest": 6}}, "ground_state": {"method": "r²SCAN+rVV10", "program": "our DFT code", "energy_above_hull_meV_per_atom": 26, "magnetic_order": "none"}, "notes_on_the_results": {"notes": ["Part of Tl 6p lies far down, among the s bands, which pull its lower mark down to −12.7 eV, and can pull its centre too, which comes out at −5.04 eV, so neither is given as a value.", "Part of Sc 3d lies far down, among the s bands, which pull its lower mark down to −10.0 eV, and can pull its centre too, which comes out at −3.02 eV, so neither is given as a value.", "Part of Sn 5p lies far down, among the s bands, which pull its lower mark down to −12.7 eV, and can pull its centre too, which comes out at −6.49 eV, so neither is given as a value."]}, "run_times": {"this_property": ["Our DFT code, r²SCAN+rVV10 single point with density of states (11 atoms, 144 k-points, 800-point k-mesh for the density of states): 38 s on 16 vCPUs (Intel Xeon)."]}}